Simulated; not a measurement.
{"formula": "ScMnIn5", "space_group": "P4/mmm", "property": "Bader charges", "method": {"name": "r²SCAN, with Bader's analysis of the density", "program": "our DFT code", "known_error": "In our tests on over 100 crystals, our DFT code's and VASP's mean charges of an element differed by 0.01 e in the median, and by about 0.3 e at most, in perchlorates, where our DFT code's match a calculation with all the electrons."}, "notes": ["Sites are numbered by element in the order of the structure's list, and are given only where an element's atoms differ by 0.05 e or more.", "A Bader charge is not an oxidation state: in a salt it's usually smaller, and in an alloy it also counts how the atoms share the space.", "Our own script averages the atoms' charges, and gives any maximum of the density on a bond between two like atoms of a non-metal or metalloid to those atoms.", "Electrons between the atoms, as in an electride, count as an atom's unless the density has a maximum there.", "The remaining notes are on the crystal's structure and ground state.", "r²SCAN can give a metal moments that are too large, or that the real one lacks, and can choose the wrong order."], "values": {"mean_charges_e": {"Sc": 1.4, "Mn": 0.26, "In": -0.33}, "charges_of_unlike_sites_e": {"In1": -0.41, "In2": -0.31}, "mean_basin_volumes_Å3": {"Sc": 13.3, "Mn": 15.0, "In": 26.0}}, "structure": {"cell": {"a": 4.637, "c": 7.362}, "sites": [["Sc", "1a", 0, 0, 0], ["Mn", "1b", 0, 0, 0.5], ["In", "1c", 0.5, 0.5, 0], ["In", "4i", 0, 0.5, 0.2918]], "relaxed_in": "r²SCAN", "starting_structure": "a calculated one from the Alexandria database"}, "ground_state": {"method": "r²SCAN", "program": "our DFT code", "energy_above_hull_meV_per_atom": 5, "magnetic_order": "antiferromagnetic"}, "run_times": {"this_property": ["Our DFT code, r²SCAN single point with Bader charges (14 atoms, 288 k-points, spin-polarised): 16 s on 16 vCPUs (AMD EPYC)."]}}